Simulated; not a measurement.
{"formula": "Ba2Au4Ga3Al", "space_group": "P-4m2", "property": "Bader charges", "method": {"name": "r²SCAN, with Bader's analysis of the density", "program": "our DFT code", "known_error": "In our tests on over 100 crystals, our DFT code's and VASP's mean charges of an element differed by 0.01 e in the median, and by about 0.3 e at most, in perchlorates, where our DFT code's match a calculation with all the electrons."}, "notes": ["Sites are numbered by element in the order of the structure's list, and are given only where an element's atoms differ by 0.05 e or more.", "A Bader charge is not an oxidation state: in a salt it's usually smaller, and in an alloy it also counts how the atoms share the space.", "Our own script averages the atoms' charges, and gives any maximum of the density on a bond between two like atoms of a non-metal or metalloid to those atoms.", "Electrons between the atoms, as in an electride, count as an atom's unless the density has a maximum there.", "The values leave out spin–orbit coupling."], "structure": {"cell": {"a": 4.637, "c": 10.606}, "sites": [["Ba", "2g", 0, 0.5, 0.2491], ["Au", "1a", 0, 0, 0], ["Au", "1b", 0.5, 0.5, 0], ["Au", "2g", 0, 0.5, 0.6215], ["Ga", "1c", 0.5, 0.5, 0.5], ["Ga", "2g", 0, 0.5, 0.8777], ["Al", "1d", 0, 0, 0.5]], "relaxed_in": "r²SCAN", "starting_structure": "a calculated one from the Alexandria database"}, "values": {"mean_charges_e": {"Ba": 1.31, "Au": -1.25, "Ga": 0.33, "Al": 1.4}, "charges_of_unlike_sites_e": {"Au1": -0.82, "Au2": -0.83, "Au3": -1.67}, "mean_basin_volumes_Å3": {"Ba": 25.4, "Au": 28.4, "Ga": 17.3, "Al": 11.5}}, "ground_state": {"method": "r²SCAN", "program": "our DFT code", "energy_above_hull_meV_per_atom": 31, "magnetic_order": "none"}, "run_times": {"this_property": ["Our DFT code, r²SCAN single point with Bader charges (10 atoms, 384 k-points): 33 s on 4 vCPUs (AMD EPYC)."]}}